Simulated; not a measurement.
{"formula": "Hf6Co5Rh", "space_group": "C2/m", "property": "orbital make-up of the electronic states", "method": {"name": "r²SCAN, with Löwdin's projections of the states", "program": "our DFT code", "known_error": "In our tests on 61 crystals, our DFT code and VASP agreed within 0.05 eV on a centre and 1 point on a share nine times in ten, but another choice of orbitals often changes a share by 10 to 60% of itself, and typically moves a centre by 0.1 eV, or by 0.3 for an early metal's d and 0.7 for a metal's p."}, "notes": ["Our DFT code projects the states on free atoms' orbitals, made orthogonal by Löwdin's method, and our own script averages over energy, so counts and shares are approximate.", "A shell's centre is the mean energy of the middle 80% of its filled states, over all its element's atoms, and its marks are the means around their 10% and 90% points. Its count includes its share of the bonds, so a formally empty shell has one too.", "Energies are from the Fermi level, and states are counted down to −12 eV, or −17 for Hf 5d. A shell may have gaps between its marks, so its centre is a mean and needn't be a level. Weight in a distant band can pull a mark far out, and the centre too.", "Densities of states are of both spins, and are converged to about 5%, except beside narrow peaks and in dips. Those at the Fermi level are averaged over about 0.1 eV, so beside a steep edge they take in its tail.", "The rest of the states lies in shells that aren't named, such as most elements' outer s, or in no orbital, as between the atoms. Most metals' empty p shells aren't projected on, so their neighbours' counts and shares take in part of that weight.", "These states are calculated without spin–orbit coupling, which would split Hf 5d.", "The remaining notes are on the crystal's structure and ground state.", "r²SCAN puts the magnetic metals Cr, Fe and Co too low in energy beside many of their compounds, so one that has been made can seem unstable, most of all where that element is among its competing phases.", "r²SCAN can give a metal moments that are too large, or that the real one lacks, and can choose the wrong order."], "values": {"filled_shells": {"Hf 5d": {"electrons_per_atom": 3.1, "centre_eV": -2.4, "lower_mark_eV": -4.3, "upper_mark_eV": -0.6}, "Co 3d": {"electrons_per_atom": 7.9, "centre_eV": -1.96, "lower_mark_eV": -3.3, "upper_mark_eV": -1.0}, "Rh 4d": {"electrons_per_atom": 8.3, "centre_eV": -3.14, "lower_mark_eV": -4.5, "upper_mark_eV": -1.4}}, "states_at_the_fermi_level_per_eV_per_atom": 0.47, "mean_states_per_eV_per_atom_in_ranges_from_the_fermi_level": {"−1.5 to 0 eV": 1.14, "−0.3 to 0 eV": 0.56, "0 to 0.3 eV": 0.4, "0 to 1.5 eV": 0.64}, "shares_at_the_fermi_level_percent": {"Hf 5d": 46, "Co 3d": 26, "Rh 4d": 3, "the rest": 25}, "states_at_the_fermi_level_per_eV_per_atom_of_its_element": {"Hf 5d": 0.43, "Co 3d": 0.29, "Rh 4d": 0.19}}, "structure": {"cell": {"a": 14.728, "b": 4.22, "c": 6.332, "beta": 102.42}, "sites": [["Hf", "4i", 0.1769, 0, 0.3371], ["Hf", "4i", 0.1764, 0, 0.8397], ["Hf", "4i", 0.4999, 0, 0.7544], ["Co", "2a", 0, 0, 0], ["Co", "4i", 0.357, 0, 0.4278], ["Co", "4i", 0.3579, 0, 0.9294], ["Rh", "2c", 0, 0, 0.5]], "relaxed_in": "r²SCAN", "starting_structure": "a calculated one from the Alexandria database"}, "ground_state": {"method": "r²SCAN", "program": "our DFT code", "energy_above_hull_meV_per_atom": 91, "magnetic_order": "antiferromagnetic"}, "notes_on_the_results": {"notes": ["Within 1.5 eV of the Fermi level the density of states, per eV and atom and averaged over about 0.1 eV, is highest (2.32) at the lower end of that range. Within 1.5 eV of the Fermi level it is lowest (0.39) at +0.25 eV."]}, "run_times": {"this_property": ["Our DFT code, r²SCAN single point with density of states (24 atoms, 150 k-points, 792-point k-mesh for the density of states, spin-polarised): 11 min on 16 vCPUs (AMD EPYC)."]}}